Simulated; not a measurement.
{"formula": "La2I3Cl3", "space_group": "P-6", "property": "refractive index and optical absorption", "method": {"name": "r²SCAN with spin–orbit coupling, by independent particles, with the shift that would give HSE06's gap without the coupling, and without excitons, local fields or phonons", "program": "dft", "known_error": "In our tests it missed 15 measured gaps of compounds of Tl, Pb or Bi by 0.4 eV on average, mostly too low, and eight refractive indices were 4% too high."}, "notes": ["Each transition is smeared by 0.1 eV, which limits how well an onset is placed.", "r²SCAN misplaces the f levels of La, so the transitions from or to them are unreliable.", "The onsets share the error of HSE06's gap. In our tests on 150 semiconductors to which it gave 1 to 4 eV, HSE06 missed the measured gap by 0.3 eV on average, and was up to about 1 eV too narrow in ionic ones.", "The remaining notes are on the crystal's structure and ground state.", "The gap of a halide in r²SCAN+rVV10 is typically 25 to 35% too narrow, by our tests.", "With spin–orbit coupling a gap in r²SCAN+rVV10 is usually too narrow, so it needn't be nearer the real one than the gap without."], "values": {"refractive_index_at_long_wavelengths": 2.13, "electronic_permittivity": 4.54, "refractive_index_at_589_nm": 2.21, "refractive_index_at_589_nm_by_polarisation": {"across c": 2.21, "along c": 2.22}, "birefringence_at_long_wavelengths": 0.016, "birefringence_at_589_nm": 0.016, "abbe_number": 19, "onset_of_direct_absorption_at_1_per_μm_eV": 3.64, "onset_above_band_gap_eV": 0.06, "onset_of_direct_absorption_at_10_per_μm_eV": 4.02, "direct_absorption_at_589_nm_per_μm": 0, "efficiency_of_an_ideal_solar_cell_0.5_μm_thick_by_direct_absorption_percent": 0.8}, "structure": {"cell": {"a": 8.081, "c": 4.488}, "sites": [["La", "1a", 0, 0, 0], ["La", "1d", "1/3", "2/3", 0.5], ["I", "3j", 0.0024, 0.4169, 0], ["Cl", "3k", 0.0114, 0.7662, 0.5]], "relaxed_in": "r²SCAN+rVV10", "starting_structure": "a calculated one from the Open Quantum Materials Database"}, "ground_state": {"method": "r²SCAN+rVV10", "program": "dft", "energy_above_hull_meV_per_atom": 22, "magnetic_order": "none"}, "notes_on_the_results": {"notes": ["Every transition is moved up by 0.73 eV, which without the coupling would make the least direct gap 3.85 eV, as in HSE06. The coupling narrows r²SCAN's least direct gap by 0.27 eV, to 2.85 eV, which the shift makes 3.58 eV. It narrows r²SCAN's band gap by 0.27 eV, and the same change turns the 3.85 eV in HSE06 into 3.58 eV.", "The polarisations' onsets lie close together: their spread, from where one reaches 1 per μm to where all do, is 0.01 eV.", "Up to 11 eV, the mean ε₂, smoothed by 0.1 eV, has a peak of 7.6 at 6.4 eV.", "Without the coupling, by the same functional and shift, absorption would reach 1 per μm at 3.90 eV, which is 0.05 eV above its band gap of 3.85 eV; the index at 589 nm would be 2.21; the Abbe number would be 19.6; a film's efficiency would be 0.1%."]}, "run_times": {"this_property": ["r²SCAN single point, 2 runs (8 atoms): 12 s (225 k-points) and 13 s (45 k-points) on 4 vCPUs (Intel Xeon).", "r²SCAN single point with band energies, 2 runs (8 atoms, 45 k-points): 5 s (bands at 3 k-points) and 27 s (bands at 57 k-points) on 4 vCPUs.", "HSE06 single point with band energies (8 atoms, 45 k-points, bands at 4 k-points): 13 s on 16 vCPUs (AMD EPYC).", "r²SCAN+SOC single point with band energies (8 atoms, 45 k-points, with a search for the band edges over many further k-points): 5 s on 16 vCPUs (AMD EPYC).", "r²SCAN+SOC single point with independent-particle optics (8 atoms, 112 k-points, 7,168-point k-mesh for the optics, 232 bands): 15 min on 16 vCPUs (Intel Xeon).", "r²SCAN single point with independent-particle optics (8 atoms, 112 k-points, 7,168-point k-mesh for the optics, 116 bands): 48 s on 16 vCPUs (AMD EPYC).", "r²SCAN single point with independent-particle optics (8 atoms, 112 k-points, 116 bands, k·p interpolation between the k-points): 47 s on 4 vCPUs (Intel Xeon).", "Together these used 4.3 vCPU-hours."]}}